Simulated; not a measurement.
{"material": "amorphous SiO₂/largely crystalline HfO₂ with an oxide layer of 50% B and 50% Y", "family": "dipole layers between amorphous silica and largely crystalline hafnia", "design": {"dopant": "B", "codopant": "Y", "share": 50}, "added_cations_1e14_per_cm2": {"B": 3.63, "Y": 3.63}, "method": "Learned potentials made this structure. NEP89 quenched the two films, and PET-MAD relaxed them, and then, with every mass set to 25 u, melted the middle of the stack at 5000 K, held it at 3200 K for 4.5 ps, cooled it to 1400 K in 9 ps and then to 100 K, and relaxed it. r²SCAN at 500 eV (PAW, Γ point, dipole correction) then relaxed it for up to 12 steps, towards 0.12 eV/Å. Atoms tagged 0 stayed where the potentials put them, and those tagged 2 moved as one body. The undoped stacks' and crystalline oxides' values were calculated beforehand in the DFT code, with the same PAW files. A threshold shift is the vacuum step of a blank, which is the same stack with a layer of HfO₂, less this stack's.", "check_against_measurements": "This method missed its check: for six elements, differences between mean shifts were 0.32 V off, where 0.25 was allowed and predicting no change gives 0.44. That supports a large change's direction, and not its size. The other quantities are unchecked. No measured shift was compared for B. Measured with Y alone, in other stacks: −0.14 V for 0.1 nm of its oxide, and −0.22 V for 0.7 nm (Zheng et al., IEEE Transactions on Electron Devices, 2022).", "limits": "There is no silicon channel, gate metal or fixed charge, and the layer was put at the interface by hand. The potentials have no explicit long-range electrostatics. PET-MAD's energies favour large dipoles more than r²SCAN's do, so it probably exaggerates differences between layers. The slab's free faces can set its gap. The melt's height is fixed by an assumed volume for each oxide, which the added thickness mostly repeats.", "note": "This is one small glass. Its step scatters from glass to glass by 0.6 to 1.2 V, depending on the layer, so only the mean of many is a prediction. A state's shares are as the DFT code divides it among the atoms, and another division would give other shares.", "zero_of_the_shifts": "The blank only adds HfO₂ to HfO₂, which should shift nothing, yet its vacuum step lies 0.26 ± 0.05 V from that of the stack with no layer, for an unknown cause. So the zero of these shifts is unsure by about that much, and those from the blank were mostly more negative than the measured ones. This layer's mean shift is negative from the blank and positive from the stack with no layer, so the calculation doesn't show which way it moves a threshold.", "threshold_shift_of_all_cells_V": {"mean": -0.194, "standard_error": 0.08, "cells": 128, "mean_from_the_stack_with_no_layer": 0.071}, "r2SCAN": {"vacuum_step_hafnia_less_silica_eV": -1.477, "slab_gap_eV": 4.519, "highest_filled_state_shares": {"O": 0.95, "Si": 0.01, "Hf": 0.03, "B": 0.01, "Y": 0.01}, "lowest_empty_state_shares": {"O": 0.4, "Si": 0.0, "Hf": 0.6, "B": 0.0, "Y": 0.0}, "threshold_shift_V": -0.146, "largest_force_left_eV_per_angstrom": 0.089, "dopants": {"B": {"effective_coordination_number": 2.67, "oxygen_bond_angstrom": 1.34, "share_of_its_oxygens_on_Si": 0.27, "share_of_its_oxygens_on_Hf": 0.36}, "Y": {"effective_coordination_number": 4.51, "oxygen_bond_angstrom": 2.204, "share_of_its_oxygens_on_Si": 0.29, "share_of_its_oxygens_on_Hf": 0.36}}, "Si_O_Si_bridges": 45, "oxygens_on_one_Si": 6, "O_O_bonds": 0}, "structure_from_the_learned_potentials": {"cell_angstrom": [10.5, 10.5, 29.0], "elements": "O Si O Si O O O Si Si Si Si O O O O O O O Si O O O O O O O O Si Si O O O Si Si Si Si O O O O O Si O Si Si O O Si O O O Si Si Si O O Si O O O O O O O O O O Si Si O O Si O O O O Hf O Hf O Hf O O O O O O O Hf O O O O Hf O Hf Hf Hf Hf Hf O O O O O O O O Hf Hf O O O O O O O O Hf Hf O O Hf O Hf O O Hf O Hf O Hf O O Hf O Hf O Hf Hf O Hf O O O O O B O O Y O O O O O B Y Y O B O Y B", "tags": "11100011011101111000110011011101001011001111000111100000000100000100000112211211111112122112122122112222121111211122211212222222211211212212112211111111111111111111", "positions_angstrom": [[9.184, 4.304, 13.446], [3.626, 1.721, 12.243], [6.617, 2.416, 9.989], [8.991, 2.382, 6.414], [5.299, 9.043, 7.313], [9.316, 6.219, 5.328], [3.479, 3.228, 12.83], [9.199, 1.322, 11.391], [4.609, 7.704, 7.896], [0.935, 5.494, 10.266], [6.475, 2.383, 11.608], [1.702, 10.15, 10.145], [9.418, 9.768, 7.676], [10.04, 2.702, 11.49], [7.227, 5.495, 10.051], [2.259, 6.567, 10.474], [4.284, 5.149, 9.621], [3.86, 3.095, 8.202], [1.38, 1.75, 6.773], [6.755, 5.609, 5.321], [0.536, 5.147, 11.788], [4.463, 7.746, 9.508], [10.026, 8.776, 5.327], [5.055, 3.831, 6.062], [6.266, 3.939, 11.99], [8.822, 1.0, 9.854], [8.08, 2.36, 7.768], [3.919, 6.514, 10.416], [8.29, 5.607, 13.909], [7.448, 6.152, 12.619], [10.437, 7.407, 7.526], [7.802, 1.615, 12.192], [5.292, 5.45, 5.994], [2.692, 6.386, 6.345], [2.59, 0.797, 9.474], [8.342, 5.941, 8.954], [5.034, 6.346, 11.613], [9.952, 5.709, 9.554], [0.071, 2.704, 6.686], [8.96, 0.892, 5.71], [1.773, 4.247, 9.616], [10.41, 3.875, 12.532], [9.181, 6.758, 14.52], [0.603, 9.45, 11.11], [9.948, 10.167, 6.177], [8.339, 5.241, 7.513], [8.464, 3.611, 5.495], [7.544, 1.517, 9.014], [10.126, 0.081, 11.859], [1.312, 8.662, 12.305], [5.23, 1.486, 12.142], [4.161, 2.634, 6.679], [5.199, 0.071, 7.828], [8.218, 5.172, 5.894], [0.951, 0.298, 6.175], [2.693, 2.35, 6.008], [10.4, 7.28, 5.895], [2.547, 5.174, 7.438], [3.906, 0.121, 8.807], [10.228, 8.612, 10.003], [8.208, 7.57, 8.795], [5.4, 6.366, 7.361], [3.919, 6.022, 5.311], [6.625, 0.3, 8.536], [1.715, 1.569, 8.336], [3.019, 1.728, 10.74], [4.995, 1.237, 6.702], [9.597, 8.398, 8.526], [3.162, 4.442, 8.766], [3.12, 7.67, 7.239], [1.366, 6.71, 5.493], [6.47, 5.488, 11.525], [5.395, 4.403, 18.198], [1.783, 9.779, 23.685], [1.784, 6.281, 23.689], [0.023, 6.347, 20.01], [3.962, 4.545, 19.594], [1.782, 2.779, 23.685], [6.602, 9.818, 18.41], [8.057, 2.902, 19.484], [3.916, 1.063, 19.562], [0.064, 1.069, 17.976], [2.804, 2.818, 19.685], [5.328, 6.432, 19.878], [2.62, 5.169, 13.826], [4.188, 4.531, 21.676], [2.393, 8.127, 18.148], [9.438, 4.537, 21.674], [2.934, 8.03, 23.261], [5.344, 9.729, 20.008], [10.352, 8.106, 17.992], [9.442, 8.029, 21.676], [2.809, 6.32, 19.861], [2.931, 1.03, 23.258], [6.709, 1.032, 21.872], [1.322, 6.329, 18.371], [0.348, 9.779, 22.156], [5.599, 6.281, 22.16], [3.857, 8.083, 19.585], [9.044, 7.965, 19.546], [9.435, 1.036, 21.673], [1.463, 4.531, 21.871], [9.474, 9.783, 23.624], [9.472, 2.784, 23.625], [2.621, 4.69, 18.033], [9.476, 6.281, 23.631], [7.78, 0.911, 18.003], [0.077, 9.831, 20.004], [1.359, 9.861, 18.453], [9.263, 4.519, 19.557], [6.713, 4.532, 21.87], [2.534, 0.95, 18.005], [0.063, 2.748, 20.008], [7.236, 4.978, 14.971], [4.184, 1.031, 21.675], [7.035, 6.281, 23.688], [4.225, 9.782, 23.633], [4.069, 8.352, 15.454], [6.496, 2.593, 18.198], [8.18, 1.032, 23.257], [2.785, 9.834, 19.937], [4.225, 6.278, 23.629], [8.184, 8.03, 23.259], [1.468, 8.03, 21.869], [2.931, 4.529, 23.259], [7.032, 2.783, 23.686], [6.715, 8.03, 21.871], [5.595, 2.782, 22.159], [7.034, 9.78, 23.686], [9.216, 1.061, 19.498], [1.933, 2.988, 16.194], [5.596, 9.78, 22.16], [7.539, 8.025, 18.004], [4.87, 6.437, 16.648], [0.346, 2.781, 22.156], [8.065, 9.752, 19.84], [8.182, 4.532, 23.259], [1.46, 1.03, 21.869], [1.4, 2.804, 18.177], [0.348, 6.282, 22.16], [5.31, 2.694, 20.044], [6.463, 6.248, 18.158], [4.19, 8.036, 21.678], [4.222, 2.78, 23.628], [5.271, 0.973, 18.044], [2.923, 0.693, 13.312], [0.098, 4.521, 18.102], [2.446, 3.97, 13.317], [1.251, 9.702, 15.322], [9.601, 1.405, 14.91], [10.277, 7.996, 15.762], [8.679, 9.698, 15.698], [8.01, 6.144, 19.616], [4.994, 8.467, 17.748], [7.796, 4.95, 17.299], [1.182, 3.263, 13.403], [9.08, 0.328, 15.323], [1.296, 1.439, 14.902], [2.703, 9.042, 13.904], [1.39, 6.46, 16.314], [7.331, 4.287, 16.144], [6.849, 3.038, 16.276], [3.023, 5.132, 15.911], [4.603, 7.799, 16.534]]}, "structure_after_r2SCAN": {"cell_angstrom": [10.5, 10.5, 29.0], "elements": "O Si O Si O O O Si Si Si Si O O O O O O O Si O O O O O O O O Si Si O O O Si Si Si Si O O O O O Si O Si Si O O Si O O O Si Si Si O O Si O O O O O O O O O O Si Si O O Si O O O O Hf O Hf O Hf O O O O O O O Hf O O O O Hf O Hf Hf Hf Hf Hf O O O O O O O O Hf Hf O O O O O O O O Hf Hf O O Hf O Hf O O Hf O Hf O Hf O O Hf O Hf O Hf Hf O Hf O O O O O B O O Y O O O O O B Y Y O B O Y B", "tags": "11100011011101111000110011011101001011001111000111100000000100000100000112211211111112122112122122112222121111211122211212222222211211212212112211111111111111111111", "positions_angstrom": [[9.18, 4.547, 13.483], [3.561, 1.977, 12.193], [6.575, 2.435, 9.997], [8.991, 2.382, 6.414], [5.299, 9.043, 7.313], [9.316, 6.219, 5.328], [3.376, 3.548, 12.537], [9.169, 1.396, 11.428], [4.609, 7.704, 7.896], [0.934, 5.516, 10.242], [6.457, 2.469, 11.621], [1.692, 10.177, 10.161], [9.418, 9.768, 7.676], [9.992, 2.78, 11.615], [7.185, 5.478, 9.981], [2.254, 6.594, 10.45], [4.278, 5.162, 9.613], [3.86, 3.095, 8.202], [1.38, 1.75, 6.773], [6.755, 5.609, 5.321], [0.518, 5.226, 11.763], [4.463, 7.756, 9.503], [10.026, 8.776, 5.327], [5.055, 3.831, 6.062], [6.352, 4.033, 12.011], [8.814, 1.105, 9.879], [8.08, 2.36, 7.768], [3.913, 6.525, 10.411], [8.337, 5.932, 13.766], [7.524, 6.343, 12.419], [10.437, 7.407, 7.526], [7.751, 1.652, 12.206], [5.292, 5.45, 5.994], [2.692, 6.386, 6.345], [2.591, 0.804, 9.469], [8.342, 5.941, 8.954], [5.036, 6.369, 11.596], [9.945, 5.711, 9.536], [0.071, 2.704, 6.686], [8.96, 0.892, 5.71], [1.77, 4.258, 9.615], [10.377, 4.01, 12.585], [9.25, 7.119, 14.268], [0.566, 9.507, 11.117], [9.948, 10.167, 6.177], [8.339, 5.241, 7.513], [8.464, 3.611, 5.495], [7.519, 1.544, 9.023], [10.083, 0.134, 11.85], [1.29, 8.791, 12.356], [5.157, 1.684, 12.185], [4.161, 2.634, 6.679], [5.199, 0.071, 7.828], [8.218, 5.172, 5.894], [0.951, 0.298, 6.175], [2.693, 2.35, 6.008], [10.4, 7.28, 5.895], [2.547, 5.174, 7.438], [3.906, 0.121, 8.807], [10.223, 8.635, 10.008], [8.208, 7.57, 8.795], [5.4, 6.366, 7.361], [3.919, 6.022, 5.311], [6.625, 0.3, 8.536], [1.715, 1.569, 8.336], [3.011, 1.774, 10.695], [4.995, 1.237, 6.702], [9.597, 8.398, 8.526], [3.162, 4.442, 8.766], [3.12, 7.67, 7.239], [1.366, 6.71, 5.493], [6.488, 5.562, 11.472], [5.295, 4.971, 18.088], [1.627, 10.358, 23.551], [1.628, 6.86, 23.555], [-0.109, 6.923, 19.878], [3.846, 5.112, 19.471], [1.625, 3.358, 23.551], [6.485, 10.38, 18.3], [7.93, 3.474, 19.349], [3.77, 1.613, 19.412], [-0.054, 1.66, 17.818], [2.671, 3.365, 19.561], [5.188, 6.99, 19.764], [2.643, 5.432, 13.734], [4.032, 5.11, 21.541], [2.297, 8.675, 18.0], [9.281, 5.116, 21.54], [2.777, 8.609, 23.126], [5.194, 10.306, 19.88], [10.242, 8.619, 17.837], [9.285, 8.608, 21.542], [2.67, 6.896, 19.754], [2.774, 1.609, 23.124], [6.552, 1.611, 21.738], [1.214, 6.899, 18.248], [0.191, 10.358, 22.022], [5.442, 6.86, 22.026], [3.72, 8.65, 19.462], [8.933, 8.548, 19.409], [9.278, 1.615, 21.539], [1.307, 5.11, 21.737], [9.318, 10.362, 23.49], [9.316, 3.363, 23.491], [2.501, 5.262, 17.948], [9.32, 6.86, 23.497], [7.664, 1.466, 17.87], [-0.068, 10.383, 19.821], [1.235, 10.401, 18.248], [9.117, 5.108, 19.422], [6.556, 5.112, 21.735], [2.411, 1.501, 17.801], [-0.081, 3.327, 19.874], [7.216, 5.508, 14.855], [4.028, 1.61, 21.541], [6.879, 6.86, 23.554], [4.069, 10.361, 23.499], [4.092, 8.924, 15.344], [6.371, 3.143, 18.09], [8.023, 1.611, 23.123], [2.628, 10.406, 19.762], [4.069, 6.858, 23.494], [8.028, 8.609, 23.125], [1.312, 8.61, 21.735], [2.774, 5.108, 23.125], [6.875, 3.362, 23.552], [6.559, 8.609, 21.737], [5.438, 3.361, 22.025], [6.878, 10.359, 23.552], [9.099, 1.627, 19.35], [1.853, 3.586, 16.148], [5.44, 10.359, 22.026], [7.444, 8.603, 17.882], [4.78, 6.962, 16.523], [0.189, 3.36, 22.022], [7.924, 10.33, 19.727], [8.026, 5.111, 23.125], [1.303, 1.609, 21.734], [1.265, 3.401, 18.092], [0.191, 6.861, 22.025], [5.166, 3.261, 19.908], [6.343, 6.827, 18.057], [4.034, 8.616, 21.544], [4.065, 3.36, 23.494], [5.143, 1.53, 17.913], [2.829, 1.08, 13.36], [-0.026, 5.105, 17.978], [2.424, 4.247, 13.211], [1.196, 10.127, 15.421], [9.658, 1.803, 14.717], [10.166, 8.422, 15.597], [8.605, 10.14, 15.452], [7.875, 6.731, 19.516], [4.913, 8.968, 17.657], [7.695, 5.553, 17.19], [1.192, 3.509, 13.452], [9.063, 0.755, 15.098], [1.336, 1.851, 15.057], [2.606, 9.452, 13.919], [1.328, 6.994, 16.169], [7.249, 4.857, 16.048], [6.745, 3.618, 16.187], [2.933, 5.613, 15.808], [4.548, 8.321, 16.429]]}, "run_times": ["melt and quench of 2 cells with the learned potential PET-MAD, 64 runs (164 atoms): 2,114 to 5,485 s each on 4 vCPUs (AMD EPYC, Intel Xeon).", "r²SCAN relaxation, 128 runs (164 atoms): 118 to 1,173 s each on 16 vCPUs (AMD EPYC, Intel Xeon).", "HSE06 single point, 4 runs (164 atoms): 602 to 1,145 s each on 16 vCPUs (Intel Xeon)."]}